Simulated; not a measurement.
{"formula": "RhPd5", "space_group": "Cmmm", "property": "optical response and colour of a metal", "method": {"name": "r²SCAN", "program": "dft", "known_error": "In our tests on 21 metals, its reflectance near 633 nm missed the measured one by 4 percentage points in the median, but by 19 to 28 in copper, TiN and AuAl₂, and in an earlier test by 38 in VN."}, "notes": ["The spectrum is that of independent particles, without local fields or spin–orbit coupling. The free electrons' damping isn't calculated, but taken as 0.1 eV. The transitions between bands are smeared by 0.1 eV, and their lifetimes, which would smooth peaks and dips, are left out.", "A reflectance is a flat surface's at normal incidence, and the colour is that of its mirror reflection in daylight. They and ε are means over polarisations. The film is free-standing and has that mean ε, and the sunlight is AM1.5G. The sphere is far smaller than the wavelength, and a value for a range is a mean over photon energy.", "These are the figures of the magnetic order that is given, and can change much with that order. The plasma energy and colour can be far off if the moments are false.", "The lowest plasmon is taken as the first energy at which ε₁ rises through zero with an ε₂ under 2, or under 5 if that zero is sharp. The strongest peak of energy loss can lie far higher.", "The remaining notes are on the crystal's structure and ground state.", "r²SCAN can give a metal moments that are too large, or that the real one lacks, and can choose the wrong order."], "caution": "The crystal's structure or ground state is in some doubt; see the notes after the results.", "structure": {"cell": {"a": 3.893, "b": 11.741, "c": 3.9}, "sites": [["Rh", "2a", 0, 0, 0], ["Pd", "2c", 0.5, 0, 0.5], ["Pd", "4i", 0, 0.3357, 0], ["Pd", "4j", 0, 0.1657, 0.5]], "relaxed_in": "r²SCAN", "starting_structure": "a calculated one from the Alexandria database"}, "values": {"unscreened_plasma_energy_of_free_electrons_eV": 6.14, "least_unscreened_plasma_energy_over_polarisations_eV": 5.67, "polarisation_of_plasmon_and_onset": "along c", "lowest_plasmon_eV": 7.92, "interband_onset_eV": null, "reflectance_percent": {"450 nm": 69, "550 nm": 72, "633 nm": 73, "650 nm": 74}, "permittivity_at_633_nm": {"ε1": -18, "ε2": 22}, "interband_ε2": {"0.5 eV": 107, "0.75 eV": 77, "1 eV": 49, "1.25 eV": 37, "1.5 eV": 30, "2 eV": 21, "3 eV": 10, "5 eV": 4.9}, "plasmonic_quality_−ε1/ε2_at_633_nm": 0.82, "colour_CIELAB": {"L*": 88, "a*": 0, "b*": 2, "C*": 2}, "sunlight_absorbed_by_an_opaque_piece_percent": 24, "daylight_through_a_10_nm_film_percent": 19, "width_of_hyperbolic_range_eV": 0.0, "absorption_of_a_small_sphere_in_water_um2_per_um3": {"400 to 700 nm": 13, "700 to 1350 nm": 2.7}, "mean_interband_ε2_from_800_to_2500_nm": 57}, "ground_state": {"method": "r²SCAN", "program": "dft", "energy_above_hull_meV_per_atom": 41, "magnetic_order": "ferromagnetic"}, "notes_on_the_results": {"notes": ["The free electrons' plasma energy is 6.14 eV (6.3 along a, 5.7 along b and 6.4 along c). The plasmon is given for light polarised along c, where the crystal conducts best. With the transitions between bands, the lowest plasmon lies at 7.92 eV, where that polarisation's ε₁ rises through zero and ε₂, with the free electrons' part, is 1.5. By axis, the lowest plasmons are: 7.91 eV along a, 7.91 eV along b and 7.92 eV along c.", "For light polarised along c, the ε₂ of the transitions between bands is already over 1 at 0.3 eV, the lowest energy that is looked at, so no onset is given. A clear window, in which it stays under 1 just above the plasmon, is looked for only where the plasmon lies under 5 eV.", "The absorption of a small sphere of it in water has no strong, clear peak between 0.5 and 5 eV, but rises to 106 μm² per μm³ by 5 eV. The sphere's plasmon needs ε₁ near −3.5 and a small ε₂.", "The remaining notes are on the crystal's structure and ground state.", "Another structure of this formula, one from Alexandria in space group P4/mmm, lies 17 meV per atom below the crystal.", "The ground state leaves out spin–orbit coupling, which is strong on Rh, and can change or remove the moments, and with them the order and any gap."]}, "run_times": {"this_property": ["r²SCAN single point with independent-particle optics (6 atoms, 972 k-points, 115 bands, k·p interpolation between the k-points, spin-polarised): 7.3 min on 4 vCPUs (Intel Xeon)."]}}